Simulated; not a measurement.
{"formula": "Na5USe5", "space_group": "C2/m", "property": "electric field gradients and quadrupole couplings", "method": {"name": "r²SCAN+rVV10", "program": "dft", "known_error": "In our tests on 74 crystals, none a known magnet or with a U, 83 quadrupole couplings lay typically 10% from the measured ones, but small ones can be far off, and in four salts with nearly degenerate d orbitals Fe's Mössbauer splittings were mostly 1.6 to 3 times too large."}, "notes": ["The gradients are for atoms at rest. Vzz is the tensor's principal value of largest size. A coupling is the size of eQVzz/h, for the isotope's tabulated quadrupole moment Q (Stone, IAEA, INDC(NDS)-0833, 2021). A site's number counts its element's sites in the structure's order.", "Spin–orbit coupling is left out, which can move the gradients at and beside U. In our tests it moved some heavy elements' by next to nothing, and Bi's in Bi₂Se₃ by over half.", "The gradients are those of the magnetic state, whose order, uneven filling of the orbitals or slight distortion can give a site a gradient or an asymmetry that the structure's symmetry forbids. Where it makes a site's atoms differ, the largest is given. An NQR line leaves out the hyperfine field of that order, which would split it.", "The remaining notes are on the crystal's structure and ground state.", "A partly filled 5f shell has several states in r²SCAN, and a calculation can end in one that is up to 0.1 eV per atom above the lowest, with another gap and another ranking of the magnetic orders.", "The ground state's moments on uranium are the spins alone, without the orbital moments that spin–orbit coupling brings. The real moments on uranium, and their order, may be quite different, or they may vanish.", "r²SCAN puts the filled 5f levels of uranium too high and the empty ones too low, so the real gap may be much wider than r²SCAN's.", "With spin–orbit coupling a gap in r²SCAN+rVV10 is usually too narrow, so it needn't be nearer the real one than the gap without.", "r²SCAN+rVV10 can choose the wrong magnetic order, or give one to a crystal that really has none."], "caution": "Some of these results are doubtful; see the notes after them.", "structure": {"cell": {"a": 13.606, "b": 5.685, "c": 8.162, "beta": 108.36}, "sites": [["Na", "2a", 0, 0, 0], ["Na", "4i", 0.3086, 0, 0.1747], ["Na", "4i", 0.3181, 0, 0.6423], ["U", "2c", 0, 0, 0.5], ["Se", "2d", 0, 0.5, 0.5], ["Se", "4i", 0.1442, 0, 0.3312], ["Se", "4i", 0.1542, 0, 0.8146]], "relaxed_in": "r²SCAN+rVV10", "starting_structure": "a calculated one from the Open Quantum Materials Database"}, "values": {"sites": {"Na1": {"Vzz_1e21_V_per_m2": 2.22, "asymmetry": 0.39, "Vzz_axis": "along b", "isotope": "23Na", "quadrupole_coupling_size_MHz": 5.58, "highest_NQR_line_MHz": 2.86}, "Na2": {"Vzz_1e21_V_per_m2": -0.86, "asymmetry": 0.83, "Vzz_axis": "along b (towards a neighbouring Se)", "isotope": "23Na", "quadrupole_coupling_size_MHz": 2.17, "highest_NQR_line_MHz": 1.2}, "Na3": {"Vzz_1e21_V_per_m2": 0.74, "asymmetry": 0.63, "Vzz_axis": "at 20° to its shortest bond (to Se)", "isotope": "23Na", "quadrupole_coupling_size_MHz": 1.86, "highest_NQR_line_MHz": 0.991}, "U": {"Vzz_1e21_V_per_m2": null}, "Se1": {"Vzz_1e21_V_per_m2": 3.94, "asymmetry": 0.17}, "Se2": {"Vzz_1e21_V_per_m2": -3.18, "asymmetry": 0.12}, "Se3": {"Vzz_1e21_V_per_m2": -2.53, "asymmetry": 0.93}}}, "ground_state": {"method": "r²SCAN+rVV10", "program": "dft", "energy_above_hull_meV_per_atom": 30, "magnetic_order": "antiferromagnetic"}, "notes_on_the_results": {"notes": ["In 10²¹ V/m², Vzz comes out as +21.8 (asymmetry 0.23) at U. That isn't given as a value, since the f shell may be partly filled, and this calculation can't be relied on for which of its orbitals are filled.", "Where the asymmetry is near 1, Vzz's sign and axis say little.", "The remaining notes are on the crystal's structure and ground state.", "The ground state's band edges weren't searched for again with spin–orbit coupling, so its gap with that may be too wide."]}, "run_times": {"this_property": ["r²SCAN+rVV10 single point with electric field gradients (22 atoms, 90 k-points, spin-polarised): 3.2 min on 16 vCPUs (Intel Xeon)."]}}